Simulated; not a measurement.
{"formula": "Ba4PI3", "space_group": "Cmmm", "property": "orbital make-up of the electronic states", "method": {"name": "r²SCAN+rVV10, with Löwdin's projections of the states", "program": "our DFT code", "known_error": "In our tests on 61 crystals, our DFT code and VASP agreed within 0.05 eV on a centre and 1 point on a share nine times in ten, but another choice of orbitals often changes a share by 10 to 60% of itself, and typically moves a centre by 0.1 eV, or by 0.3 for an early metal's d and 0.7 for a metal's p."}, "notes": ["Our DFT code projects the states on free atoms' orbitals, made orthogonal by Löwdin's method, and our own script averages over energy, so counts and shares are approximate.", "A shell's centre is the mean energy of the middle 80% of its filled states, over all its element's atoms, and its marks are the means around their 10% and 90% points. Its count includes its share of the bonds, so a formally empty shell has one too.", "Energies are from the Fermi level, and states are counted down to −17 eV. A shell may have gaps between its marks, so its centre is a mean and needn't be a level. Weight in a distant band can pull a mark far out, and the centre too.", "Densities of states are of both spins, and are converged to about 5%, except beside narrow peaks and in dips. Those at the Fermi level are averaged over about 0.1 eV, so beside a steep edge they take in its tail.", "The rest of the states lies in shells that aren't named, such as most elements' outer s, or in no orbital, as between the atoms. Most metals' empty p shells aren't projected on, so their neighbours' counts and shares take in part of that weight.", "The empty d shell of Ba is projected on for the shares, and not for the counts.", "The d shell of Ba is wide enough to take in part of the neighbours' states, so its weight at the Fermi level can be too high.", "These states are calculated without spin–orbit coupling, which would split Ba 5p and I 5p."], "structure": {"cell": {"a": 9.902, "b": 13.742, "c": 4.762}, "sites": [["Ba", "4g", 0.2864, 0, 0], ["Ba", "4j", 0, 0.2706, 0.5], ["P", "2c", 0.5, 0, 0.5], ["I", "2d", 0, 0, 0.5], ["I", "4e", 0.25, 0.25, 0]], "relaxed_in": "r²SCAN+rVV10", "starting_structure": "a calculated one from the Alexandria database"}, "values": {"filled_shells": {"Ba 5p": {"electrons_per_atom": 6.0, "centre_eV": -14.81, "lower_mark_eV": -15.3, "upper_mark_eV": -14.4}, "P 3p": {"electrons_per_atom": 4.9, "centre_eV": -2.24, "lower_mark_eV": -2.7, "upper_mark_eV": -2.0}, "I 5p": {"electrons_per_atom": 5.7, "centre_eV": -5.52, "lower_mark_eV": -6.1, "upper_mark_eV": -5.0}}, "states_at_the_fermi_level_per_eV_per_atom": 0.4, "mean_states_per_eV_per_atom_in_ranges_from_the_fermi_level": {"−1.5 to 0 eV": 0.17, "−0.3 to 0 eV": 0.44, "0 to 0.3 eV": 0.4, "0 to 1.5 eV": 0.73}, "shares_at_the_fermi_level_percent": {"Ba 5d": 89, "I 5p": 3, "P 3p": 1, "the rest": 7}, "states_at_the_fermi_level_per_eV_per_atom_of_its_element": {"Ba 5d": 0.72, "P 3p": 0.04, "I 5p": 0.033}}, "ground_state": {"method": "r²SCAN+rVV10", "program": "our DFT code", "energy_above_hull_meV_per_atom": 1, "magnetic_order": "none"}, "notes_on_the_results": {"notes": ["Within 1.5 eV of the Fermi level the density of states, per eV and atom and averaged over about 0.1 eV, is highest (1.07) at +1.40 eV. Unaveraged, it is under 0.002, as in a gap or a very light band, from about −1.91 to −0.96 eV."]}, "run_times": {"this_property": ["Our DFT code, r²SCAN+rVV10 single point with density of states, 2 runs (8 atoms, 200 k-points, 896-point k-mesh for the density of states): 19 to 46 s each on 16 vCPUs.", "Of these, the runs added for the analysis of the shells (methods run: r²SCAN+rVV10) used 12 vCPU-minutes.", "Of these, the runs added for the analysis of the Fermi level (methods run: r²SCAN+rVV10) used 5.1 vCPU-minutes.", "A calculation may also rest on runs that weren't added for it."]}}